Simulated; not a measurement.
{"formula": "Bi12SnO20", "space_group": "I23", "property": "Mössbauer parameters", "of": {"nucleus": "119Sn"}, "method": {"name": "r²SCAN", "program": "dft", "known_error": "In our tests its isomer shifts missed 27 measured ones by 0.12 mm/s on average, and its splittings were typically a quarter off, and too large for tin(II)."}, "notes": ["The parameters are for atoms at rest.", "The isomer shift is against CaSnO₃ or SnO₂, from the density at the nucleus by a straight line that is fitted to measured shifts. How well it ranks similar crystals hasn't been tested.", "The values leave out spin–orbit coupling.", "The remaining notes are on the crystal's structure and ground state.", "With spin–orbit coupling a gap in r²SCAN is usually too narrow, so it needn't be nearer the real one than the gap without."], "caution": "The crystal's structure or ground state is in some doubt; see the notes after the results.", "structure": {"cell": {"a": 10.26}, "sites": [["Bi", "24f", 0.0153, 0.1767, 0.3198], ["Sn", "2a", 0, 0, 0], ["O", "8c", 0.1888, 0.1888, 0.1888], ["O", "8c", 0.3894, 0.3894, 0.3894], ["O", "24f", 0.0119, 0.3661, 0.7455]], "relaxed_in": "r²SCAN", "starting_structure": "a calculated one from the Materials Cloud three-dimensional crystals database, as copied in the data set Massive Atomic Diversity"}, "values": {"sites": {"Sn": {"isomer_shift_mm_per_s": 0.58, "quadrupole_splitting_mm_per_s": 0}}}, "ground_state": {"method": "r²SCAN", "program": "dft", "energy_above_hull_meV_per_atom": 16, "magnetic_order": "none"}, "notes_on_the_results": {"notes": ["By Löwdin's projections, Sn's valence shell holds 0.90 s and 1.58 p electrons. These counts move charge from anions to cations, so they compare only between sites with like neighbours, and to about 0.03 electron. In a few test crystals an s electron was worth about +3.6 mm/s of shift, and a p electron −0.4.", "The remaining notes are on the crystal's structure and ground state.", "The ground state's band edges weren't searched for again with spin–orbit coupling, so its gap with that may be too wide.", "Without spin–orbit coupling, a wide gap in r²SCAN of an oxide of Bi is typically within about 10% of the measured edge of absorption."]}, "run_times": {"this_property": ["r²SCAN single point with electric field gradients (33 atoms, 5×5×5 k-mesh): 12 s on 16 vCPUs (AMD EPYC).", "r²SCAN single point (33 atoms, 5×5×5 k-mesh): 22 s on 16 vCPUs (AMD EPYC).", "Together these used 9.1 vCPU-minutes."]}}